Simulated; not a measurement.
{"formula": "NaEu3(SO4)4", "space_group": "Pm", "property": "relaxed structure and formation energy", "method": {"name": "r²SCAN", "program": "dft", "known_error": "On oxides and halides in our tests, it missed measured formation enthalpies by 0.07 eV per atom and volumes by 1% on average. Its competing phases and elements may have used any of our builds. Put on one zero, their energies agreed within 0.13 meV per atom in nine of ten, but about one magnetic run in fifty ended in another state."}, "notes": ["A learned potential took the relaxation's first steps, and DFT finished it. No distortion of lower symmetry was looked for, except any that an order of spins or orbitals brings, so the crystal may be unstable against one.", "The hull is built from a list of measured and predicted phases of these elements, in the same method. Most of those were relaxed by a learned potential and then loosely by DFT, which in a few left the potential's cell as it was.", "The states at the Fermi level are averaged over about 0.1 eV.", "A label such as Eu1 counts that element's sites, in the structure's order.", "Our list of phases has no other structure of this formula, so none was compared.", "r²SCAN puts Eu's filled 4f levels too high, which narrows the gap of a compound of divalent Eu or closes it, and its volume can be 5% too small.", "Without a U, r²SCAN can turn an insulating oxide or halide with moments into a metal.", "r²SCAN can choose the wrong magnetic order in a metal."], "caution": "Some of these results are doubtful; see the notes after them.", "structure": {"cell": {"a": 6.789, "b": 5.329, "c": 8.162, "beta": 89.87}, "sites": [["Na", "1a", -0.0079, 0, -0.0147], ["Eu", "1a", 0.1584, 0, 0.4793], ["Eu", "1b", 0.4758, 0.5, 0.1075], ["Eu", "1b", 0.6687, 0.5, 0.6156], ["S", "1a", 0.5021, 0, 0.858], ["S", "1a", 0.6409, 0, 0.3542], ["S", "1b", 0.0029, 0.5, 0.2352], ["S", "1b", 0.1382, 0.5, 0.7313], ["O", "1a", 0.3671, 0, 0.9992], ["O", "1a", 0.4012, 0, 0.6989], ["O", "1a", 0.7395, 0, 0.1969], ["O", "1a", 0.779, 0, 0.495], ["O", "1b", 0.2349, 0.5, 0.8907], ["O", "1b", 0.2857, 0.5, 0.596], ["O", "1b", 0.8535, 0.5, 0.1066], ["O", "1b", 0.9116, 0.5, 0.3996], ["O", "2c", 0.0111, 0.2746, 0.7137], ["O", "2c", 0.1327, 0.2755, 0.2216], ["O", "2c", 0.5114, 0.2264, 0.3711], ["O", "2c", 0.6271, 0.2293, 0.8673]], "relaxed_in": "r²SCAN", "before_relaxation": {"source": "a guess, made by putting other elements into another crystal's structure, and relaxing or resizing it with learned potentials", "space_group": "Pm", "cell": {"a": 6.815, "b": 5.352, "c": 8.263, "beta": 90}, "sites": [["Na", "1a", 0, 0, 0], ["Eu", "1a", 0.158, 0, 0.4816], ["Eu", "1b", 0.4758, 0.5, 0.104], ["Eu", "1b", 0.6728, 0.5, 0.6138], ["S", "1a", 0.4974, 0, 0.8544], ["S", "1a", 0.6413, 0, 0.3538], ["S", "1b", 0.0031, 0.5, 0.2403], ["S", "1b", 0.142, 0.5, 0.7293], ["O", "1a", 0.3657, 0, 0.9943], ["O", "1a", 0.3951, 0, 0.6989], ["O", "1a", 0.7353, 0, 0.1973], ["O", "1a", 0.7807, 0, 0.4908], ["O", "1b", 0.2289, 0.5, 0.8907], ["O", "1b", 0.2942, 0.5, 0.6019], ["O", "1b", 0.8509, 0.5, 0.1162], ["O", "1b", 0.9156, 0.5, 0.404], ["O", "2c", 0.0152, 0.2763, 0.7078], ["O", "2c", 0.1309, 0.2769, 0.2261], ["O", "2c", 0.5129, 0.2261, 0.3715], ["O", "2c", 0.6218, 0.2288, 0.8623]]}}, "values": {"formation_energy_eV_per_atom": -2.275, "energy_above_hull_meV_per_atom": 0, "cohesive_energy_eV_per_atom": 4.98, "band_gap_eV": 0.0, "states_at_fermi_level_per_eV_per_atom": 0.63, "unenhanced_sommerfeld_coefficient_mJ_per_K2_per_mol_of_atoms": 1.49, "density_g_per_cm3": 4.85, "volume_Å3_per_atom": 12.3, "magnetic_order": "antiferromagnetic", "kind_of_order_is_decided_in_this_method": false, "net_moment_μB_per_formula_unit": 0.0, "dimensions_of_bonding": 3, "is_polar": true, "nearest_neighbours_Å": {"S–O": 1.45, "Eu–O": 2.41, "Na–O": 2.43}, "neighbours": {"Na": "10 O at 2.43 to 2.99 Å [2 more O at 3.23 Å]", "Eu1, Eu2 and Eu3": "10 O at 2.41 to 2.96 Å [2 more O at 3.22 to 3.29 Å]", "S1, S2, S3 and S4": "4 O at 1.45 to 1.50 Å", "O1 and O9": "1 S at 1.47 to 1.49 Å, 1 Na at 2.55 to 2.66 Å and 2 Eu at 2.61 to 2.90 Å", "O2, O5 and O8": "1 S at 1.46 to 1.48 Å and 1 Eu at 2.41 to 2.44 Å", "O3": "1 S at 1.45 Å and 1 Na at 2.43 Å", "O4 and O6": "1 S at 1.48 to 1.49 Å and 3 Eu (1 at 2.58 to 2.61 and 2 at 2.94 to 2.96 Å)", "O7": "1 S at 1.46 Å, 1 Eu at 2.56 Å and 2 Na at 2.99 Å", "O10": "1 S at 1.49 Å, 2 Eu at 2.57 and 2.78 Å and 1 Na at 2.61 Å", "O11": "1 S at 1.50 Å and 3 Eu (1 at 2.61, 1 at 2.69 and 1 at 2.82 Å)", "O12": "1 S at 1.49 Å, 2 Eu at 2.53 and 2.64 Å and 1 Na at 2.93 Å"}, "lowest_mixture_of_other_formulas": [{"formula": "EuSO4", "space_group": "Pnma", "share_of_atoms": 0.5, "formation_energy_eV_per_atom": -2.354, "structure_is_from": "the Materials Project"}, {"formula": "NaEu(SO4)2", "space_group": "P-1", "share_of_atoms": 0.5, "formation_energy_eV_per_atom": -2.095, "structure_is_by_analogy": true}], "energy_above_that_mixture_meV_per_atom": -50}, "notes_on_the_results": {"notes": ["Through its 10 O, Na shares edges with 8 Eu and 3 S, and corners with 2 Na and 4 S. Through their 10 O, Eu1 and Eu3 each share edges with 2 Na, 6 Eu and 3 S, and corners with 2 Eu and 4 S. Through its 10 O, Eu2 shares edges with 4 Na, 4 Eu and 3 S, and corners with 2 Eu and 4 S. Through its 4 O, each S shares edges with 0 to 2 Na and 1 to 3 Eu, and corners with 0 to 2 Na and 2 to 4 Eu.", "The formation energy is relative to bcc Na, distorted bcc Eu (antiferromagnetic in r²SCAN), orthorhombic S₈ and O₂ molecules.", "The magnetic order is undecided, since the lowest states are too close to rank with confidence.", "Any gap is under 0.05 eV. Its Fermi level lies less than 0.1 eV below a gap of about 3.8 eV, with 2 holes between them for every 48 atoms. A functional without exact exchange, or a high symmetry, can spread out a carrier that the real crystal traps."]}, "run_times": {"relaxation_and_ground_state": ["The learned potential PET-OMat, first guess at the structure, which DFT may not use (24 atoms): 12 s on 4 vCPUs (AMD EPYC).", "r²SCAN single point, 32 runs (spin-polarised): from 11 s (24 atoms, 36 k-points) to 3.9 min (48 atoms, 150 k-points) on 16 vCPUs, summing to 36 min.", "r²SCAN relaxation (24 atoms, 120 k-points, spin-polarised, 6 steps): 1.9 min on 16 vCPUs (Intel Xeon).", "r²SCAN single point with band energies (48 atoms, 150 k-points, bands at 140 k-points, spin-polarised): 9.8 min on 16 vCPUs (Intel Xeon).", "Together these used 13 vCPU-hours."]}}